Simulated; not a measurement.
{"material": "amorphous Hf₁O₁.₂₂N₀.₅₂ on monolayer MoS₂", "family": "amorphous insulators on monolayer channels", "design": {"channel": "MoS2", "host": "Hf", "guest": null, "share": 0.3, "nitrogen": 0.3}, "what": "one periodic stack of amorphous Hf₁O₁.₂₂N₀.₅₂ and monolayer MoS₂, with two interfaces", "formula": "Hf41Mo12H8N22O53S24", "method": "A stack is periodic, with one perfect trigonal prismatic sheet of 12 formula units between the two faces of a film of the insulator. The film was melted and quenched alone by the learned potential PET-MAD, with every mass set to 25 u, and four hydrogens on each face, which extra anions balance (two H₂O in an oxide). Restraints kept it within 21 Å, the anions apart, and each hydrogen on an anion near its face. That potential, with D3's dispersion, laid the sheet on the film and set the stack's height. Then r²SCAN+rVV10 relaxed its atoms for up to about eight steps at Γ, and r²SCAN at one other k-point lined up the sheet and the film's middle by the potentials at their atoms. The insulator's edges are medians over 6 cells of the glass alone, which PET-MAD quenched and r²SCAN relaxed. They are from PBE0 with 1/ε∞ of exact exchange, in one snapshot of PET-MAD's zero-point and 300 K vibrations. The sheet is cut from the 2H crystal, as r²SCAN+rVV10 relaxes that. Its edges are the free sheet's in HSE06, each moved as spin–orbit coupling moves r²SCAN's. The code is our DFT code, but for the crystal, the spin–orbit shifts and the glass's ε∞, which are VASP's.", "check_against_measurements": {"summary": "This method failed its check, against 20 barriers for holes by photoemission on MoS₂ and WS₂ of one or more layers. A change of insulator was 1.31 eV off (root mean square), where 0.5 was allowed and predicting no change gives 1.28. The values were 1.0 eV off, and the worst, one each of TiO₂ and ZnO, 2.5 eV. Three changes of channel on silica were 0.95 eV off, against 0.57. Six conduction edges by internal photoemission were from 0.4 eV too low to 1.4 eV too high. These figures are from before hydrogen was tethered to the anions in the melt. The channel's gap, which the barrier for electrons subtracts, is unchecked, as are the density, the permittivity and the bonds.", "properties": {}}, "caveats": ["The barriers rest on the dipoles of the film's faces, which the potential and the assumed amount of hydrogen set, and the standard errors leave that out. The potential feels no long-range field, and nothing keeps a film unpolarised. So a stack's barriers are for the film's middle, between faces whose own can differ by 2 eV. An insulator that is grown on a sheet may meet it quite differently, and its screening of the sheet's gap isn't included.", "A stack has a gap if r²SCAN gives it over 0.3 eV at its one k-point. The others are averaged in, and the mean is unsound if they are the majority.", "By our own rule, a cell is partly crystallised if its cations' strongest Bragg peak is over half a perfect crystal's. Glassy ones have 0.15 to 0.4 of it, and some lie between.", "The hybrid's gaps of these glasses can miss those of real films by about 2 eV either way. Silica's is 9.9 eV against a measured 8.9 (Afanas'ev and Stesmans, 2000).", "The quick quench leaves defects in some films, such as molecules of water, or silicon with under four anions."], "against_photoemission": "This very pair wasn't compared. In the check's HfO₂ on multilayer MoS₂, the barrier for holes is 0.19 eV above the median of 2 series of measurements (whose values span 0.2 eV). Nitrogen moves the valence edge, and this design may miss by another amount.", "this_stack": {"electron_barrier_ev": 2.681, "hole_barrier_ev": -0.46, "r2scan_gap_at_one_k_point_ev": 1.072}, "mean_of_all_stacks": {"electron_barrier_ev": 1.967, "hole_barrier_ev": 0.253, "percent_with_a_gap": 100.0}, "partly_crystallised": false, "strongest_bragg_peak_of_the_cations": 0.405, "closest_pair_across_without_hydrogen": {"atoms": "S–O", "angstrom": 3.21}, "hydrogens_on_no_anion": 0, "oxygens_with_two_or_more_hydrogens": 0, "quench_ps": 13.8, "structure_from_learned_potential": {"lattice_angstrom": [[11.0, 0.0, 0.0], [-5.5, 9.526, 0.0], [0.0, 0.0, 25.803]], "sites_fractional": [["Mo", 0.1536, 0.6617, 0.0543], ["S", 0.8205, 0.3289, 0.994], ["S", 0.8198, 0.3295, 0.1145], ["Mo", 0.3214, 0.996, 0.0533], ["S", 0.9877, 0.6607, 0.9933], ["S", 0.9866, 0.6631, 0.1138], ["Mo", 0.1532, 0.1631, 0.0534], ["S", 0.8189, 0.8292, 0.993], ["S", 0.822, 0.8303, 0.1139], ["Mo", 0.3168, 0.4924, 0.0556], ["S", 0.9862, 0.1631, 0.9936], ["S", 0.9866, 0.1616, 0.1142], ["Mo", 0.4864, 0.8311, 0.0554], ["S", 0.1531, 0.4942, 0.9948], ["S", 0.1515, 0.4949, 0.1152], ["Mo", 0.4864, 0.3288, 0.0542], ["S", 0.1546, 0.9965, 0.9929], ["S", 0.1538, 0.9959, 0.1118], ["Mo", 0.6546, 0.662, 0.0547], ["S", 0.3205, 0.3302, 0.994], ["S", 0.3191, 0.3267, 0.1148], ["Mo", 0.8203, 0.9962, 0.0538], ["S", 0.4831, 0.6611, 0.9977], ["S", 0.487, 0.6625, 0.1152], ["Mo", 0.6536, 0.1629, 0.0541], ["S", 0.3207, 0.8281, 0.994], ["S", 0.319, 0.8302, 0.1147], ["Mo", 0.8203, 0.4954, 0.0539], ["S", 0.4879, 0.1637, 0.9936], ["S", 0.4866, 0.1625, 0.1141], ["Mo", 0.9867, 0.8283, 0.0527], ["S", 0.6532, 0.4956, 0.9939], ["S", 0.6541, 0.4953, 0.1145], ["Mo", 0.9862, 0.3283, 0.0545], ["S", 0.6526, 0.9955, 0.9941], ["S", 0.6552, 0.9978, 0.1147], ["O", 0.6468, 0.6971, 0.7935], ["Hf", 0.0751, 0.7035, 0.6816], ["O", 0.5893, 0.0768, 0.5182], ["O", 0.4402, 0.106, 0.428], ["N", 0.6238, 0.3619, 0.4956], ["Hf", 0.9473, 0.7531, 0.5779], ["O", 0.9398, 0.8257, 0.8503], ["Hf", 0.9385, 0.1361, 0.7679], ["O", 0.5744, 0.5995, 0.4479], ["O", 0.2843, 0.6428, 0.292], ["Hf", 0.7276, 0.9322, 0.3298], ["O", 0.2614, 0.9049, 0.3093], ["O", 0.0768, 0.3433, 0.7799], ["Hf", 0.1892, 0.1156, 0.517], ["Hf", 0.5639, 0.3138, 0.4208], ["Hf", 0.8984, 0.2762, 0.3988], ["O", 0.915, 0.6845, 0.2951], ["Hf", 0.6919, 0.4723, 0.6536], ["N", 0.8788, 0.6511, 0.6482], ["Hf", 0.515, 0.5421, 0.3707], ["Hf", 0.7165, 0.3217, 0.7629], ["O", 0.2728, 0.8821, 0.6997], ["Hf", 0.2663, 0.9505, 0.3909], ["Hf", 0.8905, 0.5772, 0.3591], ["O", 0.8869, 0.8644, 0.4324], ["Hf", 0.9261, 0.1742, 0.5318], ["O", 0.3423, 0.3391, 0.5073], ["N", 0.9309, 0.9807, 0.317], ["O", 0.3716, 0.6172, 0.763], ["O", 0.662, 0.4802, 0.3656], ["O", 0.2256, 0.5264, 0.4913], ["Hf", 0.0636, 0.4993, 0.8059], ["O", 0.5949, 0.4003, 0.7302], ["O", 0.3428, 0.1161, 0.5644], ["O", 0.6947, 0.2467, 0.3972], ["O", 0.8758, 0.2918, 0.4756], ["O", 0.8664, 0.452, 0.8086], ["O", 0.0831, 0.1645, 0.5715], ["O", 0.5178, 0.0997, 0.631], ["Hf", 0.0172, 0.1086, 0.645], ["N", 0.4128, 0.4362, 0.8226], ["Hf", 0.3992, 0.8401, 0.3075], ["O", 0.5577, 0.6837, 0.5475], ["N", 0.5539, 0.8454, 0.4679], ["O", 0.8808, 0.5647, 0.441], ["O", 0.2497, 0.8911, 0.8072], ["Hf", 0.9016, 0.348, 0.6316], ["O", 0.9853, 0.7925, 0.7364], ["O", 0.5864, 0.7092, 0.8923], ["O", 0.5961, 0.9487, 0.2825], ["N", 0.2154, 0.5843, 0.863], ["O", 0.3213, 0.5642, 0.3981], ["O", 0.091, 0.0866, 0.7826], ["N", 0.3517, 0.4323, 0.3087], ["Hf", 0.5464, 0.4911, 0.5218], ["Hf", 0.412, 0.6345, 0.8402], ["Hf", 0.8515, 0.4473, 0.5115], ["N", 0.1431, 0.6196, 0.7417], ["O", 0.5782, 0.8443, 0.627], ["Hf", 0.6277, 0.0246, 0.7992], ["O", 0.2147, 0.8024, 0.4521], ["O", 0.7779, 0.9671, 0.5253], ["O", 0.0491, 0.9099, 0.527], ["N", 0.0663, 0.1823, 0.4729], ["O", 0.0471, 0.78, 0.3809], ["Hf", 0.2051, 0.4953, 0.691], ["O", 0.6145, 0.7354, 0.3461], ["Hf", 0.3015, 0.0175, 0.639], ["Hf", 0.3442, 0.7223, 0.4544], ["O", 0.0575, 0.2989, 0.6767], ["Hf", 0.3309, 0.8048, 0.7624], ["N", 0.7563, 0.3751, 0.5872], ["Hf", 0.763, 0.8259, 0.8475], ["Hf", 0.0854, 0.9121, 0.7972], ["O", 0.5868, 0.1749, 0.8123], ["N", 0.0807, 0.5489, 0.6406], ["Hf", 0.6926, 0.0218, 0.6751], ["Hf", 0.033, 0.0656, 0.3981], ["O", 0.3727, 0.4624, 0.688], ["Hf", 0.5894, 0.0303, 0.4299], ["O", 0.3945, 0.3483, 0.4077], ["Hf", 0.2361, 0.3724, 0.4481], ["O", 0.3076, 0.575, 0.6181], ["O", 0.9152, 0.8983, 0.6198], ["N", 0.7653, 0.1644, 0.7414], ["N", 0.778, 0.0572, 0.3933], ["O", 0.0983, 0.9603, 0.2296], ["Hf", 0.5141, 0.5297, 0.7451], ["Hf", 0.0151, 0.7726, 0.4639], ["O", 0.349, 0.773, 0.538], ["N", 0.019, 0.6403, 0.5319], ["Hf", 0.5619, 0.213, 0.5623], ["Hf", 0.1692, 0.5915, 0.564], ["Hf", 0.56, 0.8881, 0.5498], ["Hf", 0.1809, 0.477, 0.3387], ["N", 0.6439, 0.6457, 0.684], ["N", 0.4254, 0.8801, 0.3845], ["O", 0.8038, 0.3896, 0.6901], ["O", 0.7883, 0.6797, 0.5204], ["O", 0.1791, 0.0565, 0.3517], ["O", 0.5277, 0.922, 0.7314], ["N", 0.5434, 0.4514, 0.5983], ["Hf", 0.059, 0.8862, 0.2977], ["Hf", 0.7191, 0.7959, 0.4774], ["O", 0.1647, 0.0138, 0.4454], ["Hf", 0.8416, 0.8009, 0.6886], ["N", 0.9838, 0.4576, 0.3514], ["N", 0.8021, 0.0178, 0.8269], ["O", 0.4685, 0.8378, 0.8276], ["O", 0.146, 0.8316, 0.6144], ["N", 0.8311, 0.137, 0.6144], ["O", 0.0017, 0.3838, 0.5577], ["N", 0.0942, 0.2829, 0.3792], ["O", 0.1911, 0.0996, 0.6634], ["Hf", 0.5045, 0.6132, 0.6247], ["N", 0.8579, 0.9954, 0.7039], ["H", 0.985, 0.0694, 0.2947], ["H", 0.1197, 0.9768, 0.1933], ["H", 0.3801, 0.4689, 0.2718], ["H", 0.3213, 0.3282, 0.3092], ["H", 0.204, 0.6304, 0.8955], ["H", 0.4661, 0.4053, 0.8464], ["H", 0.5695, 0.7067, 0.9298], ["H", 0.3143, 0.3512, 0.8189]]}, "structure_after_r2scan": {"lattice_angstrom": [[11.0, 0.0, 0.0], [-5.5, 9.526, 0.0], [0.0, 0.0, 25.803]], "sites_fractional": [["Mo", 0.1294, 0.7166, 0.0527], ["S", 0.7967, 0.3834, 0.9917], ["S", 0.7957, 0.3828, 0.113], ["Mo", 0.2965, 0.05, 0.0518], ["S", 0.9633, 0.7162, 0.9917], ["S", 0.9629, 0.7167, 0.1132], ["Mo", 0.1295, 0.2166, 0.0518], ["S", 0.798, 0.8845, 0.992], ["S", 0.7963, 0.8829, 0.1126], ["Mo", 0.2954, 0.5493, 0.0524], ["S", 0.9625, 0.217, 0.9916], ["S", 0.9629, 0.216, 0.1128], ["Mo", 0.4628, 0.8836, 0.0521], ["S", 0.1283, 0.5495, 0.9924], ["S", 0.1293, 0.5496, 0.1132], ["Mo", 0.4628, 0.383, 0.0521], ["S", 0.1297, 0.0497, 0.9914], ["S", 0.13, 0.0505, 0.1121], ["Mo", 0.6296, 0.7161, 0.052], ["S", 0.2962, 0.3836, 0.9914], ["S", 0.2958, 0.3826, 0.1127], ["Mo", 0.7961, 0.0501, 0.0522], ["S", 0.461, 0.7158, 0.9917], ["S", 0.463, 0.7166, 0.1125], ["Mo", 0.6296, 0.2165, 0.052], ["S", 0.2957, 0.8825, 0.9915], ["S", 0.2966, 0.884, 0.1128], ["Mo", 0.7968, 0.55, 0.0525], ["S", 0.4632, 0.2168, 0.9914], ["S", 0.4628, 0.2164, 0.1125], ["Mo", 0.9635, 0.8828, 0.0522], ["S", 0.6302, 0.5487, 0.9919], ["S", 0.6294, 0.5499, 0.1127], ["Mo", 0.9625, 0.3829, 0.0526], ["S", 0.6296, 0.0499, 0.9914], ["S", 0.6295, 0.0499, 0.1127], ["O", 0.7247, 0.7144, 0.7772], ["Hf", 0.0841, 0.6856, 0.6828], ["O", 0.591, 0.0566, 0.517], ["O", 0.4381, 0.0836, 0.4277], ["N", 0.6206, 0.3409, 0.4949], ["Hf", 0.9415, 0.7257, 0.5806], ["O", 0.9826, 0.8436, 0.8508], ["Hf", 0.9574, 0.1347, 0.7619], ["O", 0.5683, 0.5791, 0.4489], ["O", 0.2845, 0.6215, 0.2922], ["Hf", 0.7264, 0.9101, 0.3289], ["O", 0.2617, 0.8838, 0.309], ["O", 0.1021, 0.3431, 0.7768], ["Hf", 0.1857, 0.0905, 0.5171], ["Hf", 0.5618, 0.2911, 0.4202], ["Hf", 0.8951, 0.2534, 0.3983], ["O", 0.9105, 0.6588, 0.2946], ["Hf", 0.6881, 0.4537, 0.6548], ["N", 0.8824, 0.6283, 0.6537], ["Hf", 0.5139, 0.522, 0.3719], ["Hf", 0.7288, 0.3159, 0.7634], ["O", 0.2878, 0.866, 0.6994], ["Hf", 0.2635, 0.9265, 0.3916], ["Hf", 0.8888, 0.5553, 0.36], ["O", 0.8845, 0.8413, 0.4335], ["Hf", 0.9242, 0.152, 0.5313], ["O", 0.3394, 0.3149, 0.5074], ["N", 0.9284, 0.9549, 0.3152], ["O", 0.4156, 0.6313, 0.7756], ["O", 0.6603, 0.4617, 0.366], ["O", 0.2243, 0.5033, 0.4927], ["Hf", 0.0822, 0.4929, 0.8052], ["O", 0.6033, 0.3948, 0.7346], ["O", 0.3418, 0.0906, 0.563], ["O", 0.6931, 0.2256, 0.3955], ["O", 0.8719, 0.2669, 0.4748], ["O", 0.8892, 0.4548, 0.8036], ["O", 0.0797, 0.1403, 0.5708], ["O", 0.5195, 0.0774, 0.6291], ["Hf", 0.0168, 0.0769, 0.6435], ["N", 0.4697, 0.4653, 0.8335], ["Hf", 0.3989, 0.8185, 0.3082], ["O", 0.5598, 0.6665, 0.5482], ["N", 0.5512, 0.824, 0.4684], ["O", 0.878, 0.5442, 0.4413], ["O", 0.2801, 0.8949, 0.8067], ["Hf", 0.8929, 0.3236, 0.6293], ["O", 0.0088, 0.7838, 0.7379], ["O", 0.6337, 0.7192, 0.8895], ["O", 0.596, 0.9318, 0.2828], ["N", 0.2273, 0.5852, 0.8648], ["O", 0.3168, 0.5411, 0.3991], ["O", 0.1096, 0.0828, 0.7749], ["N", 0.3502, 0.4104, 0.3095], ["Hf", 0.5421, 0.4681, 0.5224], ["Hf", 0.4318, 0.6433, 0.8504], ["Hf", 0.8506, 0.4261, 0.5109], ["N", 0.1696, 0.6082, 0.7411], ["O", 0.5708, 0.8232, 0.6285], ["Hf", 0.6514, 0.025, 0.8023], ["O", 0.2102, 0.7771, 0.452], ["O", 0.7765, 0.9454, 0.5255], ["O", 0.0488, 0.8853, 0.5301], ["N", 0.065, 0.1584, 0.4721], ["O", 0.0441, 0.7575, 0.3802], ["Hf", 0.1944, 0.4606, 0.6904], ["O", 0.6076, 0.7148, 0.3457], ["Hf", 0.3036, 0.9917, 0.6372], ["Hf", 0.3414, 0.6991, 0.4556], ["O", 0.0528, 0.2608, 0.6806], ["Hf", 0.3515, 0.7968, 0.7636], ["N", 0.7537, 0.3569, 0.5854], ["Hf", 0.8017, 0.829, 0.8394], ["Hf", 0.1177, 0.9176, 0.7935], ["O", 0.6176, 0.1788, 0.818], ["N", 0.0756, 0.5199, 0.6428], ["Hf", 0.6975, 0.0021, 0.676], ["Hf", 0.0292, 0.042, 0.3985], ["O", 0.3799, 0.4653, 0.6959], ["Hf", 0.5878, 0.0071, 0.4298], ["O", 0.3931, 0.3273, 0.4077], ["Hf", 0.2347, 0.3509, 0.4488], ["O", 0.2964, 0.5298, 0.6159], ["O", 0.9143, 0.8694, 0.6239], ["N", 0.7784, 0.1563, 0.7418], ["N", 0.7758, 0.0319, 0.3934], ["O", 0.0956, 0.9193, 0.2262], ["Hf", 0.5344, 0.5358, 0.748], ["Hf", 0.0127, 0.7507, 0.4657], ["O", 0.3482, 0.75, 0.5393], ["N", 0.0166, 0.617, 0.5325], ["Hf", 0.5595, 0.1893, 0.5608], ["Hf", 0.1672, 0.568, 0.5651], ["Hf", 0.5598, 0.8688, 0.551], ["Hf", 0.18, 0.4556, 0.3391], ["N", 0.6459, 0.6247, 0.6808], ["N", 0.4212, 0.8544, 0.3852], ["O", 0.7854, 0.3536, 0.6869], ["O", 0.7876, 0.6581, 0.5213], ["O", 0.1748, 0.0311, 0.3519], ["O", 0.546, 0.9122, 0.7358], ["N", 0.5389, 0.4323, 0.5989], ["Hf", 0.0559, 0.8581, 0.2987], ["Hf", 0.7162, 0.7737, 0.4788], ["O", 0.1597, 0.9871, 0.4462], ["Hf", 0.8415, 0.776, 0.6969], ["N", 0.9834, 0.4371, 0.3523], ["N", 0.8293, 0.0176, 0.8246], ["O", 0.4946, 0.8432, 0.8358], ["O", 0.1469, 0.8029, 0.6149], ["N", 0.8288, 0.1141, 0.613], ["O", 0.9978, 0.3618, 0.5569], ["N", 0.0909, 0.2604, 0.3789], ["O", 0.1951, 0.0753, 0.6612], ["Hf", 0.5013, 0.5947, 0.6248], ["N", 0.8586, 0.9748, 0.7038], ["H", 0.9868, 0.0451, 0.2942], ["H", 0.1801, 0.9881, 0.2098], ["H", 0.3821, 0.4468, 0.2729], ["H", 0.3218, 0.3069, 0.3107], ["H", 0.2111, 0.6422, 0.8923], ["H", 0.5347, 0.448, 0.8564], ["H", 0.6418, 0.753, 0.9245], ["H", 0.3798, 0.3702, 0.8301]]}, "definitions": "The barrier for holes is the channel's valence edge less the insulator's, and that for electrons is the insulator's conduction edge less the channel's. By our own rule, the glass's valence edge passes over one filled level for every 20 anions, which in oxides usually puts it 0.2 to 0.7 eV under the highest, and with nitrogen can put it further. Its conduction edge passes over up to as many empty levels that are spread over fewer than ten atoms.", "run_times": ["r²SCAN and HSE06 on the channel in our DFT code, 2 runs (3 to 12 atoms): 8 to 30 s each on 16 vCPUs (AMD EPYC, Intel Xeon).", "melt, quench and vibrations of the glass with PET-MAD, 6 runs (104 atoms): 945 to 2,884 s each on 4 vCPUs (AMD EPYC, Intel Xeon).", "r²SCAN relaxation of the glass in our DFT code, 6 runs (104 atoms): 218 to 362 s each on 16 vCPUs (AMD EPYC, Intel Xeon).", "levels of the glass in our DFT code, once with HSE06 and twice with dielectric-dependent PBE0, 6 runs (104 atoms): 527 to 971 s each on 16 vCPUs (AMD EPYC, Intel Xeon).", "melt and quench of the film with PET-MAD, 16 runs (124 atoms): 1,357 to 2,282 s each on 4 vCPUs (AMD EPYC).", "relaxation of the sheet on the film with PET-MAD and D3, 16 runs (160 atoms): 443 to 785 s each on 4 vCPUs (AMD EPYC).", "r²SCAN+rVV10 relaxation of the stack in our DFT code, 16 runs (160 atoms): 95 to 432 s each on 16 vCPUs (AMD EPYC, Intel Xeon)."]}